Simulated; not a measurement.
{"what": "The least recoil energy that knocks SiH off a surface, as in sputtering and in the ion step of plasma atomic layer etching", "surface": "bare Si(100), with buckled dimers (p(2×2)), then modified (added H: 8 in the cell, or 6.8 per nm²)", "kick": "It's given to the group SiH, led by its Si, along the outward normal.", "series": "Other records change the material, its ending, the modifier, its coverage, the kicked atoms or the angle.", "method": "Born–Oppenheimer molecular dynamics in plane-wave PAW DFT, with r²SCAN in VASP, a cutoff of 400 eV and no dipole correction. It has a shifted 2×2 mesh, Gaussian smearing of 0.08 eV, whose free energy it follows, and the PAW files H and Si.", "search": "The kicked atoms are given one common velocity, and the rest start still, at 0 K. Velocity Verlet moves them on VASP's forces, with no thermostat and a time step that keeps each move under about 0.1 Å. As bonds stretch, the electrons are solved again from spin-polarised starts, and a lower state is taken. A trial near the threshold then goes back to about where that state became the lower. The energy that it still gains is added to the outward motion of the kicked atoms and their ligands. A trial ends once the leading atom has turned back, or has come clear, with whatever it carries, by 2.5 Å more than the covalent radii's sum and at least 4 Å, or by 0.8 Å less once it's over the whole slab and pulled by under 0.2 eV/Å. One that does neither in 1.6 ps or 700 steps, or that nears the slab's next image, counts as not leaving. One that is clear counts as leaving if it has energy to spare. That is its kinetic energy along the normal, less the binding that remains and the numerical drift of the total energy, of which a hot molecule, or one with atoms that weren't kicked, is charged only its rise's share. The binding comes from the slab and the fragment calculated apart, each neutral and as it stands. Kicks are tried until one that takes it off and one that doesn't lie within 6%. That assumes that a stronger kick never does less, which can fail where the atom runs into others or can take them with it. Where that seemed likely, a weaker kick was tried too.", "limits": "This is one site and one direction, and counts only the first flight. What leaves is taken to be neutral, and the electrons stay in their lowest state that was found. Their total spin is free to change, which a real flight may be too quick for, and would then cost more. There are no vibrations, which would spread the threshold, and no spin–orbit coupling, which would lower it for a heavy open-shell atom. It isn't the ion energy at which sputtering begins, since an ion passes on only part of its energy, and that has to be turned outwards.", "check_against_measurements": "Three thresholds in r²SCAN were checked against electron-beam damage. A threshold's largest part is the energy to free an atom, which was checked by 24 elements' cohesive energies, without zero-point or spin–orbit terms. In r²SCAN those are a mean of 0.36 eV (6%) off, and the differences between elements 0.51 eV (25%), of which 94% have the right sign. The three thresholds meet the marks that were set beforehand, but those differences miss theirs, of 20%, so a comparison between elemental solids is rough. Si's own cohesive energy is 4.67 eV, 0.2% over its sublimation enthalpy at 298 K (CODATA, 1989). Its bonds to other elements weren't checked.", "slab": "H₂₄Si₅₆, over 118 Å². The slab was cut from the bulk crystal, with 7 atomic layers and an H-capped back. The lowest 2 layers and their H are held. Of the surface before its modification: The p(2×2) buckling stands in for the real face's closely related c(4×2). The modified layer is the lowest, in r²SCAN+rVV10 in our DFT code, of those that learned potentials proposed after 7,896 trial structures. A plasma leaves a layer that is less ordered, and often thicker. Its lattice is r²SCAN+rVV10's, from our DFT code. Its free atoms were relaxed in r²SCAN in VASP, to a largest force of 0.03 eV/Å.", "threshold_in_r²SCAN": {"eV": 9.38, "between_eV": [9.125, 9.627], "found": "as the middle of those two kicks, to within 2.7%", "the_Si_leaves_just_above_it_as": "SiH", "ratio_to_the_frozen_removal_energy": 1.32}, "the_kicked_atoms": {"about": "In r²SCAN, before the kick. Bonds are judged by distance, up to 1.25 times the covalent radii's sum, but none is counted between a compound's cations, and only one for an H on a non-metal. Bader's charges scatter by about 0.1 e between like atoms, and divide a bond between the host's own atoms unreliably.", "kicked_mass_Da": 29.1, "depth_of_the_Si_under_the_highest_atom_Å": 1.4, "bonds_to_the_rest_Å": {"Si–Si": [2.36, 2.36, 2.41]}, "bonds_within_the_group_Å": {"Si–H": [1.49]}, "Bader_charges_e": {"the_kicked_Si": 0.6, "the_whole_group": -0.01, "mean_of_the_atoms_that_hold_it": {"Si": 0.22}}, "the_slab's_gap_on_these_k_points_eV": 1.72}, "frozen_removal_energy": {"about": "The energy to take the kicked atoms far away with every atom frozen, theirs and the slab's, as single points on the r²SCAN structure. The slab and the free atoms are each neutral, and each the lowest that a few starting spins led to. The other methods start from r²SCAN's electronic states, and only rVV10 has long-range dispersion. Nothing relaxes, so it's more than a desorption energy.", "eV": {"r²SCAN": 7.1, "r²SCAN+rVV10": 7.25, "PBEsol": 7.16, "RPBE": 6.42, "HSE06": 7.18}, "the_methods": "agree that it costs energy", "spread_eV": 0.83, "spread_%_of_r²SCAN's": 11.8, "moments_in_r²SCAN_μB": {"free SiH": 1, "the slab that is left": 1.0}}, "trials_in_r²SCAN": [{"kick_eV": 8.649, "outcome": "the Si turned back", "after_fs": 139, "steps_calculated": 123, "highest_rise_of_the_group's_centre_Å": 3.29, "gained_by_changes_of_spin_state_eV": 0.17, "drift_of_the_total_energy_%_of_the_kick": -0.2}, {"kick_eV": 9.125, "outcome": "the Si turned back", "after_fs": 142, "steps_calculated": 123, "highest_rise_of_the_group's_centre_Å": 3.71, "gained_by_changes_of_spin_state_eV": 0.18, "drift_of_the_total_energy_%_of_the_kick": -0.2}, {"kick_eV": 9.627, "outcome": "SiH leaves", "after_fs": 204, "steps_calculated": 151, "highest_rise_of_the_group's_centre_Å": 4.78, "kinetic_energy_along_the_normal_eV": 0.03, "binding_that_remains_eV": 0.02, "spare_eV": 0.01, "gained_by_changes_of_spin_state_eV": 0.23, "drift_of_the_total_energy_%_of_the_kick": -0.1}, {"kick_eV": 9.929, "outcome": "SiH leaves", "after_fs": 120, "steps_calculated": 110, "highest_rise_of_the_group's_centre_Å": 4.6, "kinetic_energy_along_the_normal_eV": 0.56, "binding_that_remains_eV": 0.1, "spare_eV": 0.47, "gained_by_changes_of_spin_state_eV": 0.21, "drift_of_the_total_energy_%_of_the_kick": -0.2}, {"kick_eV": 10.24, "outcome": "SiH leaves", "after_fs": 114, "steps_calculated": 97, "highest_rise_of_the_group's_centre_Å": 4.82, "drift_of_the_total_energy_%_of_the_kick": -0.7}], "tests_of_the_method": {"The frozen removal energy in r²SCAN on a Γ-centred 3×3 mesh": {"eV": 7.09, "difference_eV": 0.0, "difference_%": 0.0}}, "structure": {"about": "In Å, with atoms counted from 0.", "cell": [[10.872, 0.0, 0.0], [0.0, 10.872, 0.0], [0.0, 0.0, 24.3]], "symbols": ["Si", "Si", "Si", "Si", "Si", "Si", "Si", "Si", "Si", "Si", "Si", "Si", "Si", "Si", "Si", "Si", "H", "H", "H", "H", "H", "H", "H", "H", "H", "H", "H", "H", "H", "H", "H", "H", "Si", "Si", "Si", "Si", "Si", "Si", "Si", "Si", "Si", "Si", "Si", "Si", "Si", "Si", "Si", "Si", "Si", "Si", "Si", "Si", "Si", "Si", "Si", "Si", "Si", "Si", "Si", "Si", "Si", "Si", "Si", "Si", "Si", "Si", "Si", "Si", "Si", "Si", "Si", "Si", "H", "H", "H", "H", "H", "H", "H", "H"], "positions": [[5.436, 5.436, 2.928], [8.154, 8.154, 2.928], [5.436, 0.0, 2.928], [8.154, 2.718, 2.928], [0.0, 5.436, 2.928], [2.718, 8.154, 2.928], [0.0, 0.0, 2.928], [2.718, 2.718, 2.928], [9.513, 6.795, 4.287], [1.359, 9.513, 4.287], [9.513, 1.359, 4.287], [1.359, 4.077, 4.287], [4.077, 6.795, 4.287], [6.795, 9.513, 4.287], [4.077, 1.359, 4.287], [6.795, 4.077, 4.287], [4.622, 4.638, 2.007], [6.25, 6.233, 2.007], [7.356, 7.339, 2.007], [8.951, 8.968, 2.007], [4.644, 10.056, 2.0], [6.227, 0.815, 2.0], [7.338, 1.927, 2.0], [8.969, 3.509, 2.0], [0.791, 6.251, 2.0], [10.08, 4.62, 2.0], [3.533, 8.945, 2.0], [1.903, 7.362, 2.0], [0.814, 0.798, 2.007], [10.057, 10.074, 2.007], [1.92, 1.904, 2.007], [3.515, 3.532, 2.007], [8.175, 5.414, 5.644], [0.026, 8.128, 5.644], [8.132, 0.021, 5.644], [10.846, 2.743, 5.644], [2.697, 5.457, 5.644], [5.41, 8.179, 5.644], [2.739, 10.85, 5.644], [5.461, 2.692, 5.644], [1.36, 6.793, 7.085], [4.075, 9.514, 7.085], [1.357, 1.361, 6.917], [4.078, 4.075, 6.917], [6.793, 6.796, 6.917], [9.514, 9.511, 6.917], [6.796, 1.357, 7.085], [9.511, 4.078, 7.085], [0.0, 5.435, 8.485], [2.718, 8.153, 8.485], [0.0, 0.0, 8.231], [2.718, 2.718, 8.231], [5.436, 5.435, 8.231], [8.154, 8.153, 8.231], [5.436, 10.871, 8.485], [8.154, 2.717, 8.485], [4.154, 6.717, 9.724], [6.872, 9.435, 9.724], [3.999, 1.435, 9.724], [6.717, 4.153, 9.724], [9.435, 6.871, 9.724], [1.282, 9.589, 9.724], [9.59, 1.281, 9.724], [1.436, 3.999, 9.724], [3.226, 4.927, 10.942], [5.944, 7.644, 10.942], [2.211, 0.506, 10.944], [4.929, 3.224, 10.944], [7.647, 5.941, 10.944], [10.364, 8.66, 10.944], [8.661, 10.363, 10.942], [0.508, 2.209, 10.942], [5.566, 8.022, 12.336], [0.13, 2.587, 12.336], [5.306, 2.845, 12.337], [8.283, -0.131, 12.336], [2.847, 5.305, 12.336], [2.589, 0.126, 12.337], [10.742, 8.28, 12.337], [8.025, 5.562, 12.337]], "held_atoms": [0, 1, 2, 3, 4, 5, 6, 7, 8, 9, 10, 11, 12, 13, 14, 15, 16, 17, 18, 19, 20, 21, 22, 23, 24, 25, 26, 27, 28, 29, 30, 31], "kicked_atoms": [64, 76], "direction_of_the_kick": [0, 0, 1], "moves_of_over_0.2_Å_by_the_end_of_the_trial_at_9.627_eV": {"Si 40": [-0.14, 0.14, -0.03], "Si 45": [-0.12, 0.12, 0.13], "Si 56": [-0.39, -0.23, -0.11], "Si 57": [-0.14, -0.02, 0.15], "Si 62": [0.02, 0.15, 0.15], "Si 63": [0.23, 0.39, -0.11], "Si 64": [2.69, -2.68, 4.88], "Si 65": [-0.42, -0.07, 0.04], "Si 66": [-0.13, 0.17, 0.14], "Si 67": [0.79, -0.79, -0.01], "Si 68": [-0.17, 0.13, 0.14], "Si 70": [-0.11, 0.11, 0.2], "Si 71": [0.07, 0.42, 0.04], "H 72": [-0.4, -0.02, 0.03], "H 73": [0.01, 0.4, 0.02], "H 74": [1.33, -1.32, -0.67], "H 75": [-0.07, 0.07, 0.22], "H 76": [2.59, -2.61, 2.09], "H 77": [-0.11, 0.16, 0.13], "H 79": [-0.17, 0.11, 0.13]}}, "run_times": ["r²SCAN relaxation in VASP (80 atoms): 168 s on 32 vCPUs (AMD EPYC).", "single point in VASP (r²SCAN), 7 runs (78 to 80 atoms): 70 to 759 s each on 32 vCPUs (AMD EPYC).", "single points of a free atom or molecule in VASP, in several spin states (r²SCAN), 4 runs (2 atoms): 35 to 51 s each on 16 vCPUs (AMD EPYC, Intel Xeon).", "a leg of a r²SCAN trajectory in VASP, 15 runs (80 atoms): 2,365 to 4,686 s each on 32 vCPUs (AMD EPYC, Intel Xeon).", "single points in VASP (r²SCAN, r²SCAN+rVV10, PBEsol, RPBE), 2 runs (78 to 80 atoms): 120 to 375 s each on 32 vCPUs (AMD EPYC, Intel Xeon).", "single points of a free atom or molecule in VASP, in several spin states (r²SCAN, r²SCAN+rVV10, PBEsol, RPBE) (2 atoms): 52 s on 16 vCPUs (AMD EPYC).", "r²SCAN single point in VASP, with Bader's charges by critic2 (80 atoms): 95 s on 32 vCPUs (AMD EPYC).", "single points in VASP (r²SCAN, HSE06), 2 runs (78 to 80 atoms): 640 to 1,455 s each on 32 vCPUs (AMD EPYC).", "single points of a free atom or molecule in VASP, in several spin states (r²SCAN, HSE06) (2 atoms): 53 s on 16 vCPUs (AMD EPYC)."]}